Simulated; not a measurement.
{"formula": "Ni2IrInB", "space_group": "P4/mmm", "property": "Mössbauer parameters", "of": {"nucleus": "193Ir"}, "method": {"name": "r²SCAN", "program": "dft", "known_error": "These runs use the DFT code's usual PAW data, as the ground state did."}, "notes": ["The hyperfine field rests on the calculated magnetic order, leaves out its orbital and dipolar parts, which can be as large, and isn't given as a value. It has hardly been tested at this nucleus, and may be several times off.", "Spin–orbit coupling is left out, which can move the gradients at and beside Ir and In. In our tests it moved some heavy elements' by next to nothing, and Bi's in Bi₂Se₃ by over half.", "The gradients are those of the magnetic state, whose order, uneven filling of the orbitals or slight distortion can give a site a gradient or an asymmetry that the structure's symmetry forbids."], "caution": "The crystal's structure or ground state is in some doubt; see the notes after the results.", "structure": {"cell": {"a": 3.95, "c": 4.05}, "sites": [["Ni", "2e", 0, 0.5, 0.5], ["Ir", "1a", 0, 0, 0], ["In", "1c", 0.5, 0.5, 0], ["B", "1b", 0, 0, 0.5]], "relaxed_in": "r²SCAN", "starting_structure": "a calculated one from the Alexandria database"}, "values": {"sites": {"Ir": {"isomer_shift_mm_per_s": -0.44, "quadrupole_splitting_mm_per_s": -3.66, "Vzz_1e21_V_per_m2": -23.7, "asymmetry": 0, "Vzz_axis": "along c (towards a neighbouring B)", "contact_hyperfine_field_T": null}}}, "ground_state": {"method": "r²SCAN", "program": "dft", "energy_above_hull_meV_per_atom": 64, "magnetic_order": "antiferromagnetic", "kind_of_order_is_decided_in_this_method": false}, "notes_on_the_results": {"notes": ["The parameters are for atoms at rest. Velocities are for the γ ray of 73 keV. The splitting has the sign of eQVzz, for the ground level's tabulated quadrupole moment Q of +751 mb (Stone, IAEA, INDC(NDS)-0833, 2021).", "At Ir the calculation gives a contact hyperfine field of zero.", "By Löwdin's projections in the DFT code, Ir's d orbitals hold 8.04 electrons, and dxy + dx²−y² − (dxz + dyz)/2 − dz² is +0.42, with z along the axis of Vzz. These counts move charge from anions to cations, so they compare only between sites with like neighbours, and to about 0.03 electron. A positive imbalance makes Vzz more positive, but uneven p orbitals, which aren't counted, often outweigh it.", "The isomer shift is against Ir metal, from the density at the nucleus by a straight line that is fitted to the measured shifts of 7 sites. So few sites make the known error itself unsure, and five of them are complex ions, which we calculated in salts of our own choice.", "The remaining notes are on the crystal's structure and ground state.", "The magnetic order is undecided, since the lowest states are too close to rank with confidence. Only some starts reach its moments, and DFT often gives such a metal moments that the real one lacks, so this one's may not be real."]}, "run_times": {"this_property": ["r²SCAN single point with electric field gradients (5 atoms, 6,300 k-points, spin-polarised): 6.9 min on 4 vCPUs (Intel Xeon).", "r²SCAN single point with electric field gradients on a coarser k-mesh as a check (5 atoms, 2,816 k-points, spin-polarised): 86 s on 4 vCPUs (Intel Xeon).", "r²SCAN single point (5 atoms, 1,296 k-points, spin-polarised): 71 s on 4 vCPUs (AMD EPYC).", "Together these used 38 vCPU-minutes."]}}